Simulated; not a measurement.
{"formula": "Nb4GaAlC2", "space_group": "P-6m2", "property": "orbital make-up of the electronic states", "method": {"name": "r²SCAN, with Löwdin's projections of the states", "program": "our DFT code", "known_error": "In our tests on 61 crystals, our DFT code and VASP agreed within 0.05 eV on a centre and 1 point on a share nine times in ten, but another choice of orbitals often changes a share by 10 to 60% of itself, and typically moves a centre by 0.1 eV, or by 0.3 for an early metal's d and 0.7 for a metal's p."}, "notes": ["Our DFT code projects the states on free atoms' orbitals, made orthogonal by Löwdin's method, and our own script averages over energy, so counts and shares are approximate.", "A shell's centre is the mean energy of the middle 80% of its filled states, over all its element's atoms, and its marks are the means around their 10% and 90% points. Its count includes its share of the bonds, so a formally empty shell has one too.", "Energies are from the Fermi level, and states are counted down to −17 eV. A shell may have gaps between its marks, so its centre is a mean and needn't be a level. Weight in a distant band can pull a mark far out, and the centre too.", "Densities of states are of both spins, and are converged to about 5%, except beside narrow peaks and in dips. Those at the Fermi level are averaged over about 0.1 eV, so beside a steep edge they take in its tail.", "The rest of the states lies in shells that aren't named, such as most elements' outer s, or in no orbital, as between the atoms. Most metals' empty p shells aren't projected on, so their neighbours' counts and shares take in part of that weight."], "structure": {"cell": {"a": 3.117, "c": 13.781}, "sites": [["Nb", "2g", 0, 0, 0.3377], ["Nb", "2h", "1/3", "2/3", 0.158], ["Ga", "1a", 0, 0, 0], ["Al", "1d", "1/3", "2/3", 0.5], ["C", "2i", "2/3", "1/3", 0.2478]], "relaxed_in": "r²SCAN", "starting_structure": "a calculated one, made by putting other elements into a structure from the Materials Project or the Crystallography Open Database and relaxing it with the learned potential PET-OMat"}, "values": {"filled_shells": {"Nb 4d": {"electrons_per_atom": 4.1, "centre_eV": -3.22, "lower_mark_eV": null, "upper_mark_eV": -0.7}, "Ga 4s": {"electrons_per_atom": 1.1, "centre_eV": -6.46, "lower_mark_eV": -8.9, "upper_mark_eV": -3.4}, "Ga 4p": {"electrons_per_atom": 2.1, "centre_eV": -3.0, "lower_mark_eV": -7.3, "upper_mark_eV": -1.3}, "Al 3p": {"electrons_per_atom": 2.1, "centre_eV": -2.99, "lower_mark_eV": -6.6, "upper_mark_eV": -1.3}, "C 2p": {"electrons_per_atom": 3.1, "centre_eV": -4.73, "lower_mark_eV": -6.0, "upper_mark_eV": -3.2}}, "states_at_the_fermi_level_per_eV_per_atom": 0.42, "mean_states_per_eV_per_atom_in_ranges_from_the_fermi_level": {"−1.5 to 0 eV": 0.34, "−0.3 to 0 eV": 0.42, "0 to 0.3 eV": 0.36, "0 to 1.5 eV": 0.52}, "shares_at_the_fermi_level_percent": {"Nb 4d": 87, "C 2p": 4, "Al 3p": 3, "Ga 4p": 3, "the rest": 3}, "states_at_the_fermi_level_per_eV_per_atom_of_its_element": {"Nb 4d": 0.72, "Ga 4s": 0.004, "Ga 4p": 0.11, "Al 3p": 0.12, "C 2p": 0.064}}, "ground_state": {"method": "r²SCAN", "program": "our DFT code", "energy_above_hull_meV_per_atom": 4, "magnetic_order": "none"}, "notes_on_the_results": {"notes": ["Part of Nb 4d lies far down, among the s bands, which pull its lower mark down to −7.7 eV, so that isn't given as a value.", "Within 1.5 eV of the Fermi level the density of states, per eV and atom and averaged over about 0.1 eV, is highest (0.73) at +1.45 eV. Within 1.5 eV of the Fermi level it is lowest (0.25) at −0.75 eV."]}, "run_times": {"this_property": ["Our DFT code, r²SCAN single point with density of states (8 atoms, 507 k-points, 2,880-point k-mesh for the density of states): 42 s on 4 vCPUs (AMD EPYC)."]}}